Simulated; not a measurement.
{"formula": "Rb2Rh(NO3)5·H2O", "space_group": "P-1", "property": "refractive index and optical absorption", "method": {"name": "r²SCAN by independent particles, moved to HSE06's gap, without excitons, local fields, phonons or spin–orbit coupling", "program": "dft", "known_error": "In our tests on 54 crystals with direct gaps over 1.2 eV, it missed the refractive index measured below the gap by 3% on average, while Abbe numbers were about a quarter too high, and absorption near the edge was often only half the measured."}, "notes": ["The nitrate ion also absorbs light near 4.1 eV, by an excitation within the ion, which a band gap leaves out (in water at 303 nm: Holliman et al., 2017, Sci. Rep. 7, 11105).", "If this gap lies between the filled and the empty d levels of Rh, excitations within that shell can absorb light far below it.", "The onsets share the error of HSE06's gap. In our tests on 13 compounds of Ru, Rh or Os without moments, to which it gave under 2.3 eV, HSE06's gap was always wider than the measured one, by 0.35 eV on average.", "The remaining notes are on the crystal's structure and ground state.", "In our tests on compounds of Rh, Ir, Pd, Pt or Au with oxygen or a halogen, the gap in r²SCAN was typically 30 to 50% narrower than HSE06's, which may itself be too wide."], "caution": "Some of these results are doubtful; see the notes after them.", "structure": {"cell": {"a": 7.293, "b": 8.622, "c": 11.991, "alpha": 80.48, "beta": 72.89, "gamma": 74.61}, "sites": [["Rb", "2i", 0.0185, 0.1844, 0.3068], ["Rb", "2i", 0.4593, 0.2762, 0.9041], ["Rh", "1a", 0, 0, 0], ["Rh", "1h", 0.5, 0.5, 0.5], ["N", "2i", 0.0112, 0.1944, 0.7709], ["N", "2i", 0.125, 0.6598, 0.9431], ["N", "2i", 0.313, 0.4476, 0.3245], ["N", "2i", 0.3677, 0.8496, 0.4373], ["N", "2i", 0.4056, 0.9075, 0.8461], ["H", "2i", 0.1849, 0.4208, 0.5454], ["H", "2i", 0.2339, 0.3809, 0.6674], ["O", "2i", 0.0154, 0.2077, 0.0525], ["O", "2i", 0.0346, 0.7742, 0.3223], ["O", "2i", 0.0732, 0.91, 0.1531], ["O", "2i", 0.1173, 0.5586, 0.8843], ["O", "2i", 0.1281, 0.2543, 0.7957], ["O", "2i", 0.2069, 0.3782, 0.4072], ["O", "2i", 0.2316, 0.4641, 0.6004], ["O", "2i", 0.25, 0.9776, 0.4627], ["O", "2i", 0.2518, 0.6428, 0.9948], ["O", "2i", 0.2952, 0.9757, 0.9423], ["O", "2i", 0.303, 0.461, 0.2235], ["O", "2i", 0.3302, 0.8748, 0.7775], ["O", "2i", 0.3628, 0.7323, 0.5233], ["O", "2i", 0.4165, 0.1174, 0.1649], ["O", "2i", 0.4425, 0.5132, 0.343], ["O", "2i", 0.4849, 0.8256, 0.3418]], "relaxed_in": "r²SCAN", "starting_structure": "a calculated one from the Materials Cloud three-dimensional crystals database, as copied in the data set Massive Atomic Diversity"}, "values": {"refractive_index_at_long_wavelengths": 1.68, "electronic_permittivity": 2.83, "refractive_index_at_589_nm": 1.72, "refractive_index_at_589_nm_by_polarisation": {"at 42° from b": 1.68, "at 53° from b": 1.69, "at 16° from c": 1.78}, "birefringence_at_long_wavelengths": 0.098, "birefringence_at_589_nm": 0.106, "abbe_number": 29, "onset_of_direct_absorption_at_1_per_μm_eV": 5.14, "onset_above_band_gap_eV": 0.5, "onset_of_direct_absorption_at_10_per_μm_eV": 5.22, "direct_absorption_at_589_nm_per_μm": 0, "efficiency_of_an_ideal_solar_cell_0.5_μm_thick_by_direct_absorption_percent": 0.0}, "ground_state": {"method": "r²SCAN", "program": "dft", "energy_above_hull_meV_per_atom": 0, "magnetic_order": "none"}, "notes_on_the_results": {"notes": ["Every transition is moved up by 1.63 eV, which makes the least direct gap 4.65 eV, as in HSE06. That is also its band gap, to within 0.02 eV.", "The transition across r²SCAN's least direct gap, at Γ, is forbidden or nearly so: its Kane energy 2|p|²/m is under 0.01 eV. The first transition at that point whose mean Kane energy is 1 eV or more lies 0.80 eV higher.", "Direct absorption that is under 1 per μm, but can still matter in a thick piece, begins at the least direct gap of 4.65 eV.", "Some polarisation reaches 1 per μm at 4.65 eV, but from 4.68 to 4.99 eV none does, and only at 5.17 eV do they all. The first polarisation lies at 19° from a and the last at 38° from b, 72° apart. In between, the strongest absorption falls back to 0.22 per μm, at 4.96 eV.", "Up to 12 eV, the mean ε₂, smoothed by 0.1 eV, has peaks of 4.9 at 5.5 eV, 6.3 at 7.4 eV and 0.58 at 10.1 eV.", "A weaker band lies below the main absorption, and the onset at 1 per μm may be either's."]}, "run_times": {"this_property": ["HSE06 single point with band energies (52 atoms, 12 k-points, bands at 7 k-points): 47 s on 32 vCPUs (AMD EPYC).", "r²SCAN single point with independent-particle optics (52 atoms, 24 k-points, 318 bands, k·p interpolation between the k-points): 61 s on 16 vCPUs (AMD EPYC).", "r²SCAN single point with independent-particle optics (52 atoms, 24 k-points, 1 k-point for the optics, 90 empty bands): 36 s on 16 vCPUs (AMD EPYC).", "Together these used 51 vCPU-minutes."]}}